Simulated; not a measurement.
{"formula": "Fe3Al", "space_group": "Fm-3m", "property": "relaxed structure and ground state", "method": {"name": "vdW-DF-cx", "program": "VASP 6.6.1", "in_general": "The crystal is relaxed with density functional theory in VASP, a plane-wave PAW code, using vdW-DF-cx, a nonlocal van der Waals functional, with spin. DFT starts from a learned potential's guess (PET-MAD or PET-OMat) where that lies near the starting structure, and from the starting structure too where the guess goes far. A few collinear magnetic orders are tried wherever a moment survives, and the relaxation keeps the starting symmetry unless such an order lowers it. All this is at 0 K, for perfectly ordered crystals, without zero-point energy, spin–orbit coupling or a Hubbard U. VASP gives the energies, forces and stresses, and our own optimiser moves the atoms and the cell, with the stress corrected for the finite cutoff.", "caveats": ["This functional's exchange is a GGA's, which makes a magnetic insulator's gap far too narrow, or closes it. In our test rev-vdW-DF2 gave NiCl₂ 1.0 eV, where HSE06 gave 4.2."]}, "notes": ["This functional's exchange is a GGA's, which makes a magnetic insulator's gap far too narrow, or closes it. In our test rev-vdW-DF2 gave NiCl₂ 1.0 eV, where HSE06 gave 4.2."], "values": {"volume_Å3_per_atom": 11.44, "density_g_per_cm3": 7.06, "formation_energy_eV_per_atom": -0.181, "band_gap_eV": 0.0, "magnetic_order": "ferromagnetic", "net_spin_moment_μB_per_formula_unit": 5.86, "largest_atomic_spin_moment_μB": 2.38}, "structure": {"cell": {"a": 5.678}, "sites": [["Fe", "4a", 0, 0, 0], ["Fe", "8c", 0.25, 0.25, 0.25], ["Al", "4b", 0.5, 0.5, 0.5]], "relaxed_in": "vdW-DF-cx", "starting_structure": "a calculated one from the Materials Project", "before_relaxation": {"space_group": "Fm-3m", "cell": {"a": 5.774}, "sites": [["Fe", "4a", 0, 0, 0], ["Fe", "8c", 0.25, 0.25, 0.25], ["Al", "4b", 0.5, 0.5, 0.5]]}}, "notes_on_the_results": {"notes": ["Relaxed Fe₃Al: space group Fm-3m, 4 atoms in the primitive cell, 11.44 Å³ per atom, 7.06 g/cm³", "Neighbours: Fe1 has 8 Fe at 2.46 Å and 6 Al at 2.84 Å. Fe2 has 10 Fe (4 at 2.46 and 6 at 2.84 Å) and 4 Al at 2.46 Å. Al has 14 Fe (8 at 2.46 and 6 at 2.84 Å).", "Formation energy: −0.181 eV per atom, from ferromagnetic bcc Fe (space group Im-3m) and fcc Al (space group Fm-3m).", "Magnetism: ferromagnetic, with a net moment of 5.86 μB per formula unit (μ₀M = 1.492 T). The moments within atomic spheres, whose radii are about 0.4 of each atom's shortest bond and so grow with it, are Fe1 2.38, Fe2 1.85, Al −0.07 μB.", "This is the lowest state found from 14 collinear starts. On the structure relaxed from parallel spins, rougher runs with fewer k-points give the states these energies in meV per Fe, by the share of pairs that are opposed: parallel, 0; 1/4 of Fe1–Fe2 at 2.46 Å, half of Fe2–Fe2 at 2.84 Å and half of Fe1–Fe1 at 4.02 Å, +47; 1/4 of Fe1–Fe2 at 2.46 Å, 1/3 of Fe2–Fe2 at 2.84 Å and half of Fe1–Fe1 at 4.02 Å, +65. With each relaxed and with the full k-points, the best other state lies 39 meV per Fe higher. The list leaves out further states, from +98 up.", "Band gap (vdW-DF-cx): none, so it is a metal. The density of states at the Fermi level, averaged over about 0.1 eV, is 0.72 per eV per atom. Its spin polarisation is 48%, in favour of the minority spin."]}, "run_times": {"this_calculation": ["VASP, vdW-DF-cx single point, 17 runs: from 23 s (4 atoms, 432 k-points, spin-polarised, light settings) to 8.0 min (4 atoms, 8×8×8 k-mesh, spin-polarised, light settings) on 16 vCPUs, summing to 41 min.", "VASP, vdW-DF-cx single point, 2 runs (16 atoms, spin-polarised): 3.9 min (128 k-points, light settings) and 9.2 min (240 k-points) on 32 vCPUs (Intel Xeon).", "The learned potential PET-OMat, finite-difference Hessian to precondition DFT's relaxation, 4 runs: from 8 s (4 atoms) to 9 s (16 atoms) on 4 vCPUs (Intel Xeon), summing to 33 s.", "VASP, vdW-DF-cx relaxation, 4 runs (spin-polarised): from 69 s (4 atoms, 432 k-points, 3 steps) to 6.7 min (8 atoms, 256 k-points, 4 steps) on 16 vCPUs, summing to 17 min.", "VASP, vdW-DF-cx relaxation (16 atoms, 108 k-points, spin-polarised, 6 steps): 18 min on 32 vCPUs (Intel Xeon).", "VASP, vdW-DF-cx single point with band energies (4 atoms, 13×13×13 k-mesh, bands at 96 k-points, spin-polarised): 97 s on 16 vCPUs (Intel Xeon).", "Together these used 32 vCPU-hours."]}}